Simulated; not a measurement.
{"formula": "Ce2Ni5B4", "space_group": "C2/m", "property": "magnetic moments under pressure", "method": {"name": "r²SCAN, from cells of slightly less and more volume with the shape and atoms relaxed, at 0 K", "program": "dft", "known_error": "In our tests of r²SCAN on three strongly magnetic metals, the net moment's fall with pressure was within 12% of the measured one in two of them, but three times too small in YFe₂, and in 29 crystals whose d ln m/d ln V was 1 or more, another meta-GGA found no magnetic order in half, and typically differed by a factor of two in the rest."}, "notes": ["The remaining notes are on the crystal's structure and ground state.", "r²SCAN leaves the 4f electron of trivalent Ce at the Fermi level, which can make an insulator a metal. A partly filled 4f shell has several states in r²SCAN, and a calculation can end in one that is up to 0.1 eV per atom above the lowest.", "r²SCAN can give a metal moments that are too large, or that the real one lacks, and can choose the wrong order."], "structure": {"cell": {"a": 9.653, "b": 5.097, "c": 6.603, "beta": 124.32}, "sites": [["Ce", "4i", 0.268, 0, 0.8472], ["Ni", "2a", 0, 0, 0], ["Ni", "8j", 0.0789, 0.2552, 0.374], ["B", "4i", 0.2217, 0, 0.334], ["B", "4i", 0.4037, 0, 0.3571]], "relaxed_in": "r²SCAN", "starting_structure": "a calculated one from the Materials Project"}, "values": {"log_moment_slope_with_log_volume": 3.35, "hydrostatic_bulk_modulus_GPa": 143}, "ground_state": {"method": "r²SCAN", "program": "dft", "energy_above_hull_meV_per_atom": 14, "magnetic_order": "antiferromagnetic"}, "notes_on_the_results": {"notes": ["With 2% less and more volume (steps of 0.02 in ln V), and the shape and atoms relaxed, in the same magnetic order, the pressure changes by +2.97 and −2.75 GPa, which is a bulk modulus of 143 GPa. Each 1% of volume changes a by 0.27%, b by 0.36% and c by 0.44%, and the angles too.", "The integral of the spin density's size, which is 0.15 μB per atom, changes by −7.55% when squeezed and by +5.86% when stretched, so d ln m/d ln V is 3.35."]}, "run_times": {"this_property": ["r²SCAN relaxation in a fixed cell, 7 runs (22 atoms, 336 k-points, spin-polarised): from 4.6 min (3 steps) to 9.4 min (6 steps) on 16 vCPUs (AMD EPYC), summing to 49 min."]}}